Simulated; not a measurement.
{"formula": "C18H12N2O2", "space_group": "P-1", "property": "spin–orbit splittings at the band edges", "method": {"name": "r²SCAN with spin–orbit coupling", "program": "dft", "known_error": "In our tests on 11 semiconductors with no atom heavier than tellurium, r²SCAN's split-off energies were typically 5% under the measured ones (in Carrier and Wei, arXiv:cond-mat/0403409), while its gaps are usually too narrow, and its spin splittings have had only one test against measurement (Sakano et al., arXiv:1205.3005)."}, "notes": ["The bands, and so the gap, were made self-consistent with spin–orbit coupling, with no atom moved.", "The crystal has an inversion, which with time reversal keeps every level twofold, so no band's spins are split.", "Coordinates of k are in the reciprocal axes of the conventional cell."], "caution": "The crystal's structure or ground state is in some doubt; see the notes after the results.", "values": {"r²SCAN_gap_without_the_coupling_eV": 1.32, "r²SCAN_gap_with_the_coupling_eV": 1.32, "valence_top_at": "near k = (0.5, 0, 0.42)", "conduction_bottom_at": "zone-boundary point k = (0.5, 0, 0)", "valence_spin_splitting_meV": 0, "valence_spin_splitting_coefficient_α_eV_Å": 0, "conduction_spin_splitting_meV": 0, "conduction_spin_splitting_coefficient_α_eV_Å": 0}, "measured": ["Measured on C18H12N2O2 (P-1): optical gap 2.1 eV (film, UV-Vis absorption onset)."], "structure": {"cell": {"a": 3.71, "b": 6.35, "c": 13.458, "alpha": 87.02, "beta": 86.87, "gamma": 87.42}, "sites": [["C", "2i", 0.0104, 0.1613, 0.3902], ["C", "2i", 0.0371, 0.4077, 0.2409], ["C", "2i", 0.0815, 0.9833, 0.4517], ["C", "2i", 0.1121, 0.2079, 0.2866], ["C", "2i", 0.1388, 0.4478, 0.1414], ["C", "2i", 0.2606, 0.7773, 0.455], ["C", "2i", 0.2907, 0.0504, 0.2304], ["C", "2i", 0.3142, 0.2909, 0.0861], ["C", "2i", 0.3895, 0.0925, 0.131], ["H", "2i", 0.0813, 0.6031, 0.1069], ["H", "2i", 0.0984, 0.468, 0.7173], ["H", "2i", 0.3093, 0.5565, 0.5775], ["H", "2i", 0.3535, 0.8969, 0.2661], ["H", "2i", 0.3958, 0.3245, 0.0085], ["H", "2i", 0.4674, 0.0287, 0.9114], ["O", "2i", 0.4426, 0.6776, 0.3919], ["N", "2i", 0.1884, 0.6974, 0.5526]], "relaxed_in": "r²SCAN+rVV10", "starting_structure": "a measured one from the Crystallography Open Database"}, "ground_state": {"method": "r²SCAN+rVV10", "program": "dft", "energy_above_hull_meV_per_atom": 193, "magnetic_order": "none"}, "notes_on_the_results": {"notes": ["Without the coupling, neither edge is a threefold level that lies clear of the other bands, so no split-off energy is given.", "The remaining notes are on the crystal's structure and ground state.", "Its volume ends 6% smaller than in the measured structure from which it began. The calculation leaves out thermal and zero-point expansion.", "In our tests on crystals of molecules, so narrow a gap in r²SCAN+rVV10 was typically 25 to 40% narrower than HSE06's, which may itself be too narrow."]}, "run_times": {"this_property": ["r²SCAN single point, 2 runs (34 atoms): 4 s (30 k-points) and 9 s (120 k-points) on 16 vCPUs (AMD EPYC).", "r²SCAN single point with band energies, 3 runs (34 atoms, 30 k-points): from 3 s (bands at 15 k-points) to 9 s (bands at 122 k-points) on 16 vCPUs, summing to 18 s.", "r²SCAN+SOC single point with band energies (34 atoms, 30 k-points, with a search for the band edges over many further k-points): 13 s on 16 vCPUs (Intel Xeon).", "Together these used 12 vCPU-minutes."]}}